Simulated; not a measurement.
{"formula": "K3Sm2TbTe6", "space_group": "C2/m", "property": "relaxed structure and formation energy", "method": {"name": "r²SCAN+rVV10", "program": "our DFT code"}, "notes": ["A learned potential took the relaxation's first steps, and DFT finished it. No distortion of lower symmetry was looked for, except any that an order of spins or orbitals brings, so the crystal may be unstable against one.", "The values with spin–orbit coupling rest on a further run, with no atom moved. All the others leave it out. In our tests on six compounds, our DFT code and VASP differed by 0.01 eV per atom on average in the coupling's effect on the formation energy.", "The hull is built from a list of measured and predicted phases of these elements, in the same method. Most of those were relaxed by a learned potential and then loosely by DFT, which in a few left the potential's cell as it was.", "A label such as K1 counts that element's sites, in the structure's order.", "The formation energy is relative to bcc K, rhombohedral Sm, hcp Tb (taken without spin, though weak 5d moments would lower that metal by about 20 meV per atom in r²SCAN with 4f frozen) and trigonal Te.", "Our list of phases has no other structure of this formula, so none was compared.", "Sm and Tb are calculated as trivalent, with their 4f electrons held in the core, so those moments and levels are left out. Their PAW files are pslibrary's, regenerated with an added f projector that was set by agreement with VASP.", "Holding 4f in the core leaves false steps in formation energy from one lanthanide to the next. The energy above the hull mostly cancels these steps. A frozen 4f shell overstates the lanthanides' contraction. In our r²SCAN tests against measured cells, insulators' volumes were typically 2% too large with Pr or Nd and 1 to 2% too small with Dy to Tm, against 0.5% too large with Y, La or Lu. Sm's empty 4f level may really lie below the conduction band, and narrow the gap.", "The gap in r²SCAN+rVV10 is typically 20 to 30% too narrow, by our tests.", "With spin–orbit coupling a gap in r²SCAN+rVV10 is usually too narrow, so it needn't be nearer the real one than the gap without.", "Its values with spin–orbit coupling are our DFT code's without it, plus the changes that VASP finds in r²SCAN, since our DFT code can't add it with our PAW files that hold 4f electrons in the core."], "values": {"formation_energy_eV_per_atom": -1.669, "energy_above_hull_meV_per_atom": 0, "band_gap_eV": 1.51, "gap_is_direct": false, "least_direct_gap_eV": 2.1, "density_g_per_cm3": 5.21, "volume_Å3_per_atom": 35.69, "magnetic_order_without_4f_moments": "none", "formation_energy_with_spin_orbit_eV_per_atom": -1.655, "band_gap_with_spin_orbit_eV": 1.21, "least_direct_gap_with_spin_orbit_eV": 1.98, "dimensions_of_bonding": 3, "is_polar": false, "nearest_neighbours_Å": {"Tb–Te": 3.11, "Sm–Te": 3.14, "K–Te": 3.47}, "neighbours": {"K1": "6 Te (4 at 3.47 and 2 at 3.50 Å) [KTe₆ octahedron, angles 80 to 100°]", "K2": "6 Te (2 at 3.47, 2 at 3.48 and 2 at 3.49 Å) [KTe₆ octahedron, angles 80 to 100°]", "Sm": "6 Te at 3.14 Å [SmTe₆ octahedron]", "Tb": "6 Te at 3.11 Å [TbTe₆ octahedron]", "Te1": "1 Tb at 3.11 Å, 2 Sm at 3.14 Å and 3 K (2 at 3.48 and 1 at 3.50 Å)", "Te2": "1 Tb at 3.11 Å, 2 Sm at 3.14 Å and 3 K (2 at 3.47 and 1 at 3.49 Å)"}, "lowest_mixture_of_other_formulas": [{"formula": "KSmTe2", "space_group": "R-3m", "share_of_atoms": 0.667, "formation_energy_eV_per_atom": -1.673, "structure_is_from": "the Materials Project"}, {"formula": "KTbTe2", "space_group": "R-3m", "share_of_atoms": 0.333, "formation_energy_eV_per_atom": -1.663, "structure_is_by_analogy": true}], "energy_above_that_mixture_meV_per_atom": 0}, "structure": {"cell": {"a": 7.811, "b": 13.53, "c": 8.514, "beta": 107.81}, "sites": [["K", "2a", 0, 0, 0], ["K", "4g", 0, 0.3321, 0], ["Sm", "4h", 0, 0.1665, 0.5], ["Tb", "2d", 0, 0.5, 0.5], ["Te", "4i", 0.242, 0, 0.7149], ["Te", "8j", 0.2363, 0.3351, 0.7145]], "relaxed_in": "r²SCAN+rVV10", "before_relaxation": {"source": "a calculated one from the Alexandria database", "space_group": "C2/m", "cell": {"a": 7.883, "b": 13.655, "c": 8.66, "beta": 107.67}, "sites": [["K", "2a", 0, 0, 0], ["K", "4g", 0, 0.3324, 0], ["Sm", "4h", 0, 0.1665, 0.5], ["Tb", "2d", 0, 0.5, 0.5], ["Te", "4i", 0.241, 0, 0.7116], ["Te", "8j", 0.2352, 0.3351, 0.7112]]}}, "notes_on_the_results": {"notes": ["Through its 6 Te, Sm shares edges with 3 Sm and 3 Tb. Through its 6 Te, Tb shares edges with 6 Sm. That count leaves out K.", "No moments survive from a start with parallel spins.", "The band gap is indirect, from Γ to the zone-boundary point k = (0.5, 0.5, −0.5). The least direct gap lies at a point near k = (0, 0.84, 0). Here k is in the reciprocal axes of the conventional cell.", "In VASP's r²SCAN, the gap with spin–orbit coupling is 1.25 eV, against 1.54 eV without it. Its band edges weren't searched for again with spin–orbit coupling, so its gap with that may be too wide."], "on_the_method": {"known_error": "On compounds with a large volume per atom in our tests, it missed measured formation enthalpies by 0.06 eV per atom and volumes by 1.7% on average. Its competing phases and elements may have used any of our builds. Put on one zero, their energies agreed within 0.13 meV per atom in nine of ten, but about one magnetic run in fifty ended in another state."}}, "run_times": {"relaxation_and_ground_state": ["The learned potential PET-OMat, first guess at the structure, which DFT may not use (12 atoms): 7 s on 4 vCPUs (AMD EPYC).", "Our DFT code, r²SCAN+rVV10 single point (12 atoms, 3×3×3 k-mesh, spin-polarised): 62 s on 4 vCPUs (Intel Xeon).", "Our DFT code, r²SCAN+rVV10 relaxation, 2 runs (12 atoms): 16 s (100 k-points, 2 steps) and 21 s (3×3×3 k-mesh, 6 steps) on 16 vCPUs (Intel Xeon).", "Our DFT code, r²SCAN+rVV10 single point with band energies, 3 runs (12 atoms, 3×3×3 k-mesh): from 15 s (bands at 31 k-points) to 25 s (bands at 81 k-points) on 16 vCPUs (Intel Xeon), summing to 58 s."]}}